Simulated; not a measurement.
{"formula": "NaLiY2Te4", "space_group": "P2/m", "property": "refractive index and optical absorption", "method": {"name": "r²SCAN with spin–orbit coupling, by independent particles, with the shift that would give HSE06's gap without the coupling, and without excitons, local fields or phonons", "program": "dft", "known_error": "In our tests it missed 15 measured gaps of compounds of Tl, Pb or Bi by 0.4 eV on average, mostly too low, and eight refractive indices were 4% too high."}, "notes": ["Each transition is smeared by 0.1 eV, which limits how well an onset is placed.", "The onsets share the error of HSE06's gap. In our tests on 150 semiconductors to which it gave 1 to 4 eV, HSE06 missed the measured gap by 0.3 eV on average, and was up to about 1 eV too narrow in ionic ones.", "The remaining notes are on the crystal's structure and ground state.", "The gap in r²SCAN+rVV10 is typically 20 to 30% too narrow, by our tests.", "With spin–orbit coupling a gap in r²SCAN+rVV10 is usually too narrow, so it needn't be nearer the real one than the gap without."], "structure": {"cell": {"a": 7.563, "b": 4.369, "c": 7.652, "beta": 109.25}, "sites": [["Na", "1a", 0, 0, 0], ["Li", "1e", 0.5, 0.5, 0], ["Y", "1f", 0, 0.5, 0.5], ["Y", "1g", 0.5, 0, 0.5], ["Te", "2m", 0.2522, 0, 0.7463], ["Te", "2n", 0.2556, 0.5, 0.2566]], "relaxed_in": "r²SCAN+rVV10", "starting_structure": "a calculated one from the Alexandria database"}, "values": {"refractive_index_at_long_wavelengths": 2.67, "electronic_permittivity": 7.12, "refractive_index_at_589_nm": 3.05, "refractive_index_at_589_nm_by_polarisation": {"perpendicular to the ab plane": 2.85, "along b": 3.15, "along a": 3.15}, "birefringence_at_long_wavelengths": 0.15, "birefringence_at_589_nm": 0.307, "abbe_number": null, "onset_of_direct_absorption_at_1_per_μm_eV": 2.49, "onset_above_band_gap_eV": 1.05, "onset_of_direct_absorption_at_10_per_μm_eV": 2.69, "direct_absorption_at_589_nm_per_μm": 0, "efficiency_of_an_ideal_solar_cell_0.5_μm_thick_by_direct_absorption_percent": 6.8}, "ground_state": {"method": "r²SCAN+rVV10", "program": "dft", "energy_above_hull_meV_per_atom": 7, "magnetic_order": "none"}, "notes_on_the_results": {"notes": ["Every transition is moved up by 0.31 eV, which without the coupling would make the least direct gap 1.74 eV, as in HSE06. The coupling narrows r²SCAN's least direct gap by 0.29 eV, to 1.14 eV, which the shift makes 1.45 eV. It narrows r²SCAN's band gap by 0.29 eV, and the same change turns the 1.73 eV in HSE06 into 1.45 eV.", "Direct absorption that is under 1 per μm, but can still matter in a thick piece, begins at the least direct gap of 1.45 eV.", "Some polarisation reaches 1 per μm at 2.47 eV, and at 2.62 eV all of them do, a spread of 0.15 eV. The first polarisation lies along a and the last perpendicular to the ab plane, 90° apart.", "Up to 8 eV, the mean ε₂, smoothed by 0.1 eV, has peaks of 9.6 at 3.0 eV and 10 at 5.5 eV.", "The mean index rises by 0.6442 from 656 to 486 nm, for an Abbe number of 3.2, which doesn't count, since the crystal absorbs at or near those wavelengths.", "Sunlight (AM1.5G) offers 31.0 mA/cm² above the band gap of 1.45 eV, of which a film 500 nm thick on a mirror, with no reflection at its front, absorbs 6.7. With only the radiative loss of a perfect absorber with that gap, a film's efficiency would be 6.8%.", "Without the coupling, by the same functional and shift, absorption would reach 1 per μm at 2.74 eV, which is 1.01 eV above its band gap of 1.73 eV; the spread between polarisations would be 0.11 eV; at 589 nm the absorption would be under 0.01 per μm and the index 3.01; a film's efficiency would be 5.0%."]}, "run_times": {"this_property": ["r²SCAN single point, 2 runs (8 atoms): 12 s (48 k-points) and 21 s (144 k-points) on 4 vCPUs (Intel Xeon).", "r²SCAN single point with band energies, 2 runs (8 atoms, 48 k-points): 6 s (bands at 20 k-points) and 11 s (bands at 108 k-points) on 4 vCPUs (AMD EPYC).", "HSE06 single point with band energies (8 atoms, 54 k-points, bands at 3 k-points): 30 s on 16 vCPUs (Intel Xeon).", "r²SCAN+SOC single point with band energies (8 atoms, 48 k-points, with a search for the band edges over many further k-points): 10 s on 16 vCPUs (Intel Xeon).", "r²SCAN+SOC single point with independent-particle optics (8 atoms, 54 k-points, 1,458-point k-mesh for the optics, 204 bands): 6.8 min on 16 vCPUs (Intel Xeon).", "r²SCAN single point with independent-particle optics (8 atoms, 54 k-points, 1,458-point k-mesh for the optics, 102 bands): 46 s on 16 vCPUs (Intel Xeon).", "r²SCAN single point with independent-particle optics (8 atoms, 80 k-points, 102 bands, k·p interpolation between the k-points): 46 s on 4 vCPUs (AMD EPYC).", "Together these used 2.3 vCPU-hours."]}}